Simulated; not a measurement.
{"formula": "CrIr4CuGa2", "space_group": "P4/mmm", "property": "Mössbauer parameters", "of": {"nucleus": "193Ir"}, "method": {"name": "r²SCAN", "program": "dft", "known_error": "These runs use the DFT code's usual PAW data, as the ground state did."}, "notes": ["The hyperfine field rests on the calculated magnetic order, leaves out its orbital and dipolar parts, which can be as large, and isn't given as a value. It has hardly been tested at this nucleus, and may be several times off.", "Spin–orbit coupling is left out, which can move the gradients at and beside Ir. In our tests it moved some heavy elements' by next to nothing, and Bi's in Bi₂Se₃ by over half.", "The gradients are those of the magnetic state, whose order, uneven filling of the orbitals or slight distortion can give a site a gradient or an asymmetry that the structure's symmetry forbids.", "Where the asymmetry is near 1, the signs and Vzz's axis say little.", "A range runs over a site's atoms, which the magnetic state makes differ.", "The remaining notes are on the crystal's structure and ground state.", "r²SCAN puts the magnetic metals Cr, Fe and Co too low in energy beside many of their compounds, so one that has been made can seem unstable, most of all where that element is among its competing phases.", "r²SCAN can give a metal moments that are too large, or that the real one lacks, and can choose the wrong order."], "values": {"sites": {"Ir": {"isomer_shift_mm_per_s": -0.74, "quadrupole_splitting_mm_per_s": {"from": 0.85, "to": 0.88}, "Vzz_1e21_V_per_m2": {"from": 4.91, "to": 5.2}, "asymmetry": {"from": 0.77, "to": 0.89}, "Vzz_axis": "at right angles to c", "contact_hyperfine_field_T": null}}}, "structure": {"cell": {"a": 4.234, "c": 6.02}, "sites": [["Cr", "1a", 0, 0, 0], ["Ir", "4i", 0, 0.5, 0.2489], ["Cu", "1d", 0.5, 0.5, 0.5], ["Ga", "1b", 0, 0, 0.5], ["Ga", "1c", 0.5, 0.5, 0]], "relaxed_in": "r²SCAN", "starting_structure": "a calculated one from the Open Quantum Materials Database"}, "ground_state": {"method": "r²SCAN", "program": "dft", "energy_above_hull_meV_per_atom": 16, "magnetic_order": "antiferromagnetic"}, "notes_on_the_results": {"notes": ["The parameters are for atoms at rest. Velocities are for the γ ray of 73 keV. The splitting has the sign of eQVzz, for the ground level's tabulated quadrupole moment Q of +751 mb (Stone, IAEA, INDC(NDS)-0833, 2021).", "At Ir the calculation gives a contact hyperfine field of size 0.0 to 3.0 T.", "By Löwdin's projections in the DFT code, Ir's d orbitals hold 8.11 electrons, and dxy + dx²−y² − (dxz + dyz)/2 − dz² is +0.09, with z along the axis of Vzz. These counts move charge from anions to cations, so they compare only between sites with like neighbours, and to about 0.03 electron. A positive imbalance makes Vzz more positive, but uneven p orbitals, which aren't counted, often outweigh it.", "The isomer shift is against Ir metal, from the density at the nucleus by a straight line that is fitted to the measured shifts of 7 sites. So few sites make the known error itself unsure, and five of them are complex ions, which we calculated in salts of our own choice."]}, "run_times": {"this_property": ["r²SCAN single point with electric field gradients (16 atoms, 864 k-points, spin-polarised): 94 s on 16 vCPUs (Intel Xeon).", "r²SCAN single point with electric field gradients on a coarser k-mesh as a check (16 atoms, 384 k-points, spin-polarised): 60 s on 16 vCPUs (Intel Xeon).", "r²SCAN single point (16 atoms, 384 k-points, spin-polarised): 64 s on 16 vCPUs (Intel Xeon).", "Together these used 58 vCPU-minutes."]}}